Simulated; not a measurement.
{"formula": "Y3CuGeSe7", "space_group": "P6_3", "property": "point defect", "of": {"defect": "Cu on Y's site"}, "method": {"name": "HSE06 supercell at one k-point, with the atoms held where r²SCAN left them after a search in PBEsol, and corrected for its size", "program": "VASP 6.6.1, with our DFT code for the band gap and the permittivities, and pydefect 0.10.1 for the correction", "known_error": "This sort of defect wasn't checked systematically, but donors' levels deeper than 0.1 eV were 0.3 eV from measured ones on average, and anion vacancies' 0.5 eV; it binds localised holes less deeply than our study in r²SCAN, by up to 2 eV in the widest gaps."}, "notes": ["Charges from 0 to −4 were calculated, in a supercell of 48 atoms whose images lie 10.3 Å apart. There, at one mean-value k-point, away from Γ, VASP relaxed 22 defect structures with PBEsol, and then, with r²SCAN, the best at each charge that the defect held. A relaxation stops, often at its first step in the second functional, once it is predicted to gain under 4 meV more in the first or 8 meV in the second, and that gain is counted. One that runs out of steps may have up to 50 meV left. The size correction (after Kumagai and Oba) uses a static permittivity of 16.2 to 16.9 by axis.", "VASP then ran HSE06 on four of the defect's structures and on the perfect cell, with the atoms held. Those are the states that were stable in r²SCAN or might become so, with any other spin that lay lowest in PBEsol but that neither of the two could hold, and the hybrid hasn't tested any other charge. The valence-band top is the perfect cell's highest level, moved by r²SCAN's step from its k-point to the true top, and the gap of 2.1 eV is HSE06's by our DFT code.", "Only the nearest neighbours are listed, so longer bonds may be left out.", "The remaining notes are on the crystal's structure and ground state.", "r²SCAN puts Cu's and Ag's filled d levels too high, so such a compound's gap is typically 0.6 to 1.1 eV too narrow, and can close."], "caution": "Some of these results are doubtful; see the notes after them.", "values": {"host_band_gap_eV": 2.06, "stable_charges": [0, -1, -2], "further_charges_may_be_stable": true, "transition_levels": [{"charges": "0/-1", "above_valence_band_eV": 0.13, "below_conduction_band_eV": 1.93}, {"charges": "-1/-2", "above_valence_band_eV": 0.97, "below_conduction_band_eV": 1.1}]}, "structure": {"cell": {"a": 10.267, "c": 6.18}, "sites": [["Y", "6c", 0.1406, 0.3573, 0], ["Cu", "2a", 0, 0, 0.4282], ["Ge", "2b", "1/3", "2/3", 0.5832], ["Se", "2b", "1/3", "2/3", 0.2038], ["Se", "6c", 0.0938, 0.5724, 0.7456], ["Se", "6c", 0.1064, 0.2615, 0.4491]], "relaxed_in": "r²SCAN", "starting_structure": "a calculated one from the Materials Project"}, "ground_state": {"method": "r²SCAN", "program": "our DFT code", "energy_above_hull_meV_per_atom": 9, "magnetic_order": "none"}, "notes_on_the_results": {"notes": ["As the Fermi level rises through the gap, the defect's charge goes from 0 to −1, then −2. (0/−1) lies 0.13 eV above the valence-band top and 1.93 eV below the conduction-band bottom. (−1/−2) lies 0.97 eV above the valence-band top and 1.10 eV below the conduction-band bottom. No positive state was found to be stable in the gap.", "Counting from the valence-band top, the study from r²SCAN's energies, in the same gap, has (0/−1) unsettled at 0.38 eV; (−1/−2) at 1.10 eV. That study's energy at a charge of −1 isn't plain r²SCAN's, whose self-interaction tends to spread a carrier. The trapped hole's energy is taken from its orbital, as calculated in the same structure without that carrier.", "At a charge of −2, it has 4 Se at 2.38 to 3.03 Å and 1 Cu at 2.41 Å, where Y had 7 Se at 2.85 to 3.22 Å and 1 Cu at 3.23 Å (of which 4 Se are now 3.53 to 4.59 Å away), and lies 1.6 Å off the site. At a charge of −1, with one unpaired electron and 45% of the atoms' spin on one Cu, it has 5 Se at 2.52 to 2.80 Å, where Y had 7 Se at 2.85 to 3.22 Å and 1 Cu at 3.23 Å (of which 1 Cu is now 3.71 Å away and 3 Se are now 3.92 to 4.18 Å away), and lies 1.4 Å off the site. At a charge of 0, it has 5 Se at 2.49 to 2.79 Å and 1 Cu at 2.95 Å, where Y had 7 Se at 2.85 to 3.22 Å and 1 Cu at 3.23 Å (of which 3 Se are now 3.91 to 4.10 Å away), and lies 1.1 Å off the site.", "With self-interaction taken out, the study in r²SCAN traps a hole 1.10 eV from the valence-band top, at a charge of −1. Methods can differ by half an eV or more on such a carrier, even on one structure.", "Where Cu has a partly filled d or f shell, its levels are less sure, since its structures and spins come from semilocal functionals, and a hybrid too can misplace such a shell. No run was made at a positive charge, since the search stops where PBEsol shows no level of the defect's own for more holes, so such a state isn't ruled out."]}, "run_times": {"this_property": ["Our DFT code, r²SCAN single point (24 atoms, 36 k-points): 33 s on 4 vCPUs (AMD EPYC).", "Our DFT code, HSE06 single point with band energies (24 atoms, 45 k-points, bands at 2 k-points): 3.8 min on 32 vCPUs (AMD EPYC).", "Our DFT code, r²SCAN single point with band energies (24 atoms, 45 k-points, bands at 4 k-points): 33 s on 4 vCPUs (AMD EPYC).", "Our DFT code, r²SCAN DFPT Γ-point phonons, permittivity and Born charges with their ground state (24 atoms, 45 k-points, further k-points of its own for the field's response): 3.3 min on 16 vCPUs (AMD EPYC).", "pydefect, finite-size charge corrections, 34 runs: 2 to 3 s each on 4 vCPUs, summing to 73 s.", "Its runs, timed or not, include those on the perfect crystal, and the semilocal search for the defect's structures."]}}